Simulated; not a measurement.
{"formula": "Ca2PbMgBr8", "space_group": "P2/m", "property": "relaxed structure and formation energy", "method": {"name": "r²SCAN+rVV10", "program": "dft"}, "notes": ["A learned potential took the relaxation's first steps, and DFT finished it. No distortion of lower symmetry was looked for, except any that an order of spins or orbitals brings, so the crystal may be unstable against one.", "The values with spin–orbit coupling rest on a further run, with no atom moved. All the others leave it out. In our tests on four compounds of Pb, formation energies lay 0.12 eV per atom below measured enthalpies on average without the coupling, and 0.03 below with it.", "The hull is built from a list of measured and predicted phases of these elements, in the same method. Most of those were relaxed by a learned potential and then loosely by DFT, which in a few left the potential's cell as it was.", "Without spin–orbit coupling, which lowers free atoms of Tl, Pb, Bi and Po, the cohesive energy is too high.", "A label such as Br1 counts that element's sites, in the structure's order.", "Our list of phases has no other structure of this formula, so none was compared.", "Without spin–orbit coupling, the gap in r²SCAN+rVV10 of a halide of Tl or Pb is typically about 10% too narrow.", "With spin–orbit coupling a gap in r²SCAN+rVV10 is usually too narrow, so it needn't be nearer the real one than the gap without."], "structure": {"cell": {"a": 6.447, "b": 8.57, "c": 6.825, "beta": 90.33}, "sites": [["Ca", "2i", 0, 0.2603, 0], ["Pb", "1g", 0.5, 0, 0.5], ["Mg", "1h", 0.5, 0.5, 0.5], ["Br", "2m", 0.2386, 0, 0.8595], ["Br", "2n", 0.2557, 0.5, 0.8298], ["Br", "4o", 0.2602, 0.2768, 0.3474]], "relaxed_in": "r²SCAN+rVV10", "before_relaxation": {"source": "a calculated one from the Alexandria database", "space_group": "P2/m", "cell": {"a": 6.604, "b": 8.705, "c": 6.939, "beta": 90.29}, "sites": [["Ca", "2i", 0, 0.2613, 0], ["Pb", "1g", 0.5, 0, 0.5], ["Mg", "1h", 0.5, 0.5, 0.5], ["Br", "2m", 0.2258, 0, 0.8495], ["Br", "2n", 0.2435, 0.5, 0.8231], ["Br", "4o", 0.2721, 0.2768, 0.3398]]}}, "values": {"formation_energy_eV_per_atom": -1.804, "energy_above_hull_meV_per_atom": 37, "cohesive_energy_eV_per_atom": 3.57, "band_gap_eV": 3.76, "gap_is_direct": false, "least_direct_gap_eV": 4.14, "density_g_per_cm3": 4.19, "volume_Å3_per_atom": 31.42, "magnetic_order": "none", "formation_energy_with_spin_orbit_eV_per_atom": -1.777, "band_gap_with_spin_orbit_eV": 3.12, "least_direct_gap_with_spin_orbit_eV": 3.33, "dimensions_of_bonding": 3, "is_polar": false, "nearest_neighbours_Å": {"Mg–Br": 2.67, "Ca–Br": 2.88, "Pb–Br": 2.98}, "neighbours": {"Ca": "6 Br (4 at 2.88 and 2 at 2.90 Å) [CaBr₆ octahedron, angles 78 to 96°]", "Pb": "6 Br (2 at 2.98 and 4 at 3.01 Å) [PbBr₆ octahedron, angles 76 to 104°]", "Mg": "6 Br (4 at 2.67 and 2 at 2.75 Å) [MgBr₆ octahedron]", "Br1": "2 Ca at 2.88 Å and 1 Pb at 2.98 Å", "Br2": "1 Mg at 2.75 Å and 2 Ca at 2.88 Å", "Br3": "1 Mg at 2.67 Å, 1 Ca at 2.90 Å and 1 Pb at 3.01 Å"}, "lowest_mixture_of_other_formulas": [{"formula": "CaBr2", "space_group": "R-3m", "share_of_atoms": 0.5, "formation_energy_eV_per_atom": -2.298, "structure_is_from": "Alexandria"}, {"formula": "MgBr2", "space_group": "P-3m1", "share_of_atoms": 0.25, "formation_energy_eV_per_atom": -1.71, "structure_is_from": "the Materials Project"}, {"formula": "PbBr2", "space_group": "Pnma", "share_of_atoms": 0.25, "formation_energy_eV_per_atom": -1.055, "structure_is_from": "the Materials Project"}], "energy_above_that_mixture_meV_per_atom": 37}, "notes_on_the_results": {"notes": ["Through its 6 Br, Ca shares edges with 2 Ca, and corners with 4 Pb and 4 Mg. Through its 6 Br, Pb shares edges with 2 Mg, and corners with 8 Ca. Through its 6 Br, Mg shares edges with 2 Pb, and corners with 8 Ca.", "The formation energy is relative to fcc Ca, fcc Pb, hcp Mg and solid Br₂.", "The CaBr₂ in the mixture lies 7 meV per atom below a measured form, which is in space group Pnnm (COD 4031227).", "No moments survive from a start with parallel spins.", "The band gap is indirect, from the zone-boundary point k = (0.5, 0.5, 0) to a point near k = (0.32, 0, 0). The least direct gap lies at the zone-boundary point k = (0, 0, 0.5). Here k is in the reciprocal axes of the conventional cell."], "on_the_method": {"known_error": "On compounds with a large volume per atom in our tests, it missed measured formation enthalpies by 0.06 eV per atom and volumes by 1.7% on average. Its competing phases and elements may have used any of our builds. Put on one zero, their energies agreed within 0.13 meV per atom in nine of ten, but about one magnetic run in fifty ended in another state."}}, "run_times": {"relaxation_and_ground_state": ["The learned potential PET-MAD, first guess at the structure, which DFT may not use (12 atoms): 15 s on 4 vCPUs (AMD EPYC).", "r²SCAN+rVV10 single point, 2 runs (12 atoms): 12 s (3×3×3 k-mesh) and 37 s (24 k-points, spin-polarised) on 4 vCPUs (Intel Xeon).", "r²SCAN+rVV10 single point (12 atoms, 96 k-points): 12 s on 16 vCPUs (Intel Xeon).", "r²SCAN+rVV10 relaxation (12 atoms, 24 k-points, 5 steps): 15 s on 16 vCPUs (Intel Xeon).", "r²SCAN+rVV10 single point with band energies, 2 runs (12 atoms, 36 k-points): 12 s (bands at 75 k-points) and 13 s (bands at 37 k-points) on 16 vCPUs (Intel Xeon).", "r²SCAN+rVV10+SOC single point with band energies, 2 runs (12 atoms, 3×3×3 k-mesh): 12 s (with a search for the band edges over many further k-points) and 18 s (bands at 12 k-points) on 16 vCPUs (Intel Xeon).", "Together these used 26 vCPU-minutes."]}}